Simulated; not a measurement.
{"formula": "SrGeO3", "space_group": "Pm-3m", "property": "the elastic constants, and the bulk, shear and Young's moduli, in a hybrid", "method": {"name": "small strains in a hybrid, starting from the crystal as relaxed in HSEsol", "program": "dft", "run_in": "HSEsol", "as_run": ["The DFT code strained the relaxed crystal in HSEsol. Its stresses are corrected for a coarse k-mesh by runs of r²SCAN."], "in_general": "The crystal is strained slightly along each independent direction, in the hybrid that relaxed it and its own magnetic order. Each cell's atoms are relaxed on a coarse k-mesh, and r²SCAN's change of stress on a fine one corrects for that, except in a magnetic or correlated insulator, or where a strain nearly closes r²SCAN's gap. The moduli are Hill's means at 0 K. The DFT code relaxes the crystal and each strained cell's atoms, and gives the stresses. Our own scripts combine them and fit the constants."}, "notes": ["The DFT code strained the relaxed crystal in HSEsol. Its stresses are corrected for a coarse k-mesh by runs of r²SCAN."], "structure": {"cell": {"a": 3.764}, "sites": [["Sr", "1a", 0, 0, 0], ["Ge", "1b", 0.5, 0.5, 0.5], ["O", "3c", 0, 0.5, 0.5]], "relaxed_in": "HSEsol", "starting_structure": "a measured one from the Crystallography Open Database"}, "values": {"bulk_modulus_in_GPa": 209, "shear_modulus_in_GPa": 144, "Young's_modulus_in_GPa": 352}, "notes_on_the_results": {"notes": ["Elastic constants in GPa (atoms relaxed under strains of about 1%): C₁₁ = 362, C₁₂ = 133, C₄₄ = 169.", "A polycrystal, by Hill's mean: bulk modulus 209 GPa, shear modulus 144 GPa, Young's modulus 352 GPa, Poisson's ratio 0.22.", "Held at the hybrid's lattice and not its own, and with its atoms relaxed, r²SCAN gives a bulk modulus of 223 GPa and a shear modulus of 150 GPa."]}, "run_times": {"this_calculation": ["r²SCAN relaxation in a fixed cell for the elastic constants, 3 runs (5 atoms, 500 k-points, 1 step): 5 to 6 s each on 4 vCPUs (AMD EPYC), summing to 17 s.", "HSEsol relaxation in a fixed cell for the elastic constants, 2 runs (5 atoms, 5×5×5 k-mesh, 1 step): 6 to 8 s each on 16 vCPUs (AMD EPYC).", "r²SCAN single point for the elastic constants, 4 runs (5 atoms): from 4 s (5×5×5 k-mesh) to 6 s (500 k-points) on 4 vCPUs (AMD EPYC), summing to 21 s.", "Together these used 6.3 vCPU-minutes."]}}